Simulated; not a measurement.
{"series": "Wet etching of Si(CH₃)₂–O in the ring Si(CH₃)₂O(SiH₂O), with 3 further water molecules", "what_changes": "the etchant", "about": "These values are gathered from the members' own records, and the series may have further members that aren't given here. A pair of members is compared in the methods that have both. The methods disagree on it if two put it in opposite orders, each by more than any stated margin, and it's otherwise too close to tell if one is within that margin. Signs are counted likewise. A percentage is null where the mean size is within the margin. Agreement between methods doesn't show that they're right.", "quantities": [{"quantity": "the free-energy barrier at 25 °C, in kJ/mol, as the largest rise from the separate reactants, their complex or an intermediate", "methods_and_checks": ["Each cluster is a free molecule, whose name gives the bond that breaks after a dash, or as atoms 1 and 2 of its SMILES, and one step's rate isn't a film's etch rate. The functionals' values are def2-TZVPD single points by PySCF 2.15.1, in SMD water unless another continuum is named, on B3LYP-D4's structures, which a learned potential proposed, and with B3LYP-D4's vibrations. Any CCSD(T) is Psi4 1.11's DLPNO, with MP2's correction to the basis limit and ωB97M-V's solvation. The separate reactants are the cluster alone, and the etchant with its waters, each at 1 mol/L but for water, which is pure. Every method's barrier is along the path whose top is the lowest found by ωB97M-V, though it may start from a minimum beside that path, and every method's highest free energy is on that same path, which needn't be the lowest by the other methods. These calculations missed their check against measurements. ωB97M-V's barriers are 13 kJ/mol (17%) off on average for molecules in water, and order 49 of 53 clearly different pairs rightly, but its differences are about as far off as the measured ones are large. Against films' etch rates it's 27 kJ/mol (30%) off for Si, Ge and their compounds, and 44 (54%) too low for metals' oxides. It orders only 24 of 35 clear pairs of films rightly, and wrongly makes nitride faster than silica in dilute HF, and Ge slower than Si in H₂O₂.", {"for": ["OH⁻", "H₃O⁺ (hydrolysis)", "water, helped by H₃PO₄"], "about": "Water's own path also runs in such a bath, so a barrier above water's doesn't mean that this etchant slows the step."}, {"for": ["H₃O⁺ (hydrolysis)"], "about": "H₃O⁺ has to stay beside the bond, and one of its own few waters attacks, so its barrier is probably higher than in a bath. "}, {"for": ["HF with H₃O⁺"], "about": "The etchant's parts start together, and the cost of bringing them together from a dilute bath is left out."}], "members": [{"member": "water", "note": "Associative.", "ωB97M-V": 52.9, "PBE0-D3(BJ)": 53.3, "r²SCAN-D4": 45.9, "CCSD(T)": 59.5, "ωB97M-V in C-PCM": 64.5}, {"member": "OH⁻", "note": "Direct.", "ωB97M-V": 36.9, "PBE0-D3(BJ)": 40.1, "r²SCAN-D4": 35.6, "LC-ωPBE-D3(BJ)": 42.1, "CCSD(T)": 39.8, "ωB97M-V in C-PCM": 39.4}, {"member": "H₃O⁺ (hydrolysis)", "note": "Associative.", "PBE0-D3(BJ)": 49.6, "r²SCAN-D4": 48.1, "LC-ωPBE-D3(BJ)": 52.5, "CCSD(T)": 53.5, "ωB97M-V in C-PCM": 51.9}, {"member": "HF", "note": "Associative. Its record lists a doubt.", "ωB97M-V": 36.2, "PBE0-D3(BJ)": 38.2, "r²SCAN-D4": 32.6, "LC-ωPBE-D3(BJ)": 38.9, "CCSD(T)": 43.2, "ωB97M-V in C-PCM": 48.7}, {"member": "F⁻", "note": "Associative.", "ωB97M-V": 34.7, "PBE0-D3(BJ)": 40.3, "r²SCAN-D4": 32.9, "LC-ωPBE-D3(BJ)": 40.1, "CCSD(T)": 39.2, "ωB97M-V in C-PCM": 39.4}, {"member": "HF₂⁻", "note": "Associative.", "ωB97M-V": 42.2, "PBE0-D3(BJ)": 45.0, "r²SCAN-D4": 36.4, "LC-ωPBE-D3(BJ)": 49.9, "ωB97M-V in C-PCM": 40.3}, {"member": "HF with H₃O⁺", "note": "Associative. Its zero leaves out the coming together of HF and H₃O⁺ from a dilute bath, whose free energy is +21 kJ/mol by ωB97M-V at 1 mol/L, from three waters round each.", "ωB97M-V": 36.3, "PBE0-D3(BJ)": 42.0, "r²SCAN-D4": 37.9, "LC-ωPBE-D3(BJ)": 43.2}, {"member": "H₃PO₄", "note": "Associative.", "ωB97M-V": 53.3, "PBE0-D3(BJ)": 51.5, "r²SCAN-D4": 49.5, "LC-ωPBE-D3(BJ)": 51.8, "ωB97M-V in C-PCM": 56.2}, {"member": "water, helped by H₃PO₄", "note": "Associative. Its record lists a doubt.", "ωB97M-V": 46.8, "PBE0-D3(BJ)": 44.1, "r²SCAN-D4": 40.7, "LC-ωPBE-D3(BJ)": 43.5, "ωB97M-V in C-PCM": 56.2}]}, {"quantity": "the path's highest free energy above the separate reactants at 25 °C, in kJ/mol", "methods_and_checks": ["Each cluster is a free molecule, whose name gives the bond that breaks after a dash, or as atoms 1 and 2 of its SMILES, and one step's rate isn't a film's etch rate. The functionals' values are def2-TZVPD single points by PySCF 2.15.1, in SMD water unless another continuum is named, on B3LYP-D4's structures, which a learned potential proposed, and with B3LYP-D4's vibrations. Any CCSD(T) is Psi4 1.11's DLPNO, with MP2's correction to the basis limit and ωB97M-V's solvation. The separate reactants are the cluster alone, and the etchant with its waters, each at 1 mol/L but for water, which is pure. Every method's barrier is along the path whose top is the lowest found by ωB97M-V, though it may start from a minimum beside that path, and every method's highest free energy is on that same path, which needn't be the lowest by the other methods. These calculations missed their check against measurements. ωB97M-V's barriers are 13 kJ/mol (17%) off on average for molecules in water, and order 49 of 53 clearly different pairs rightly, but its differences are about as far off as the measured ones are large. Against films' etch rates it's 27 kJ/mol (30%) off for Si, Ge and their compounds, and 44 (54%) too low for metals' oxides. It orders only 24 of 35 clear pairs of films rightly, and wrongly makes nitride faster than silica in dilute HF, and Ge slower than Si in H₂O₂.", {"for": ["OH⁻", "H₃O⁺ (hydrolysis)", "water, helped by H₃PO₄"], "about": "Water's own path also runs in such a bath, so a barrier above water's doesn't mean that this etchant slows the step."}, {"for": ["H₃O⁺ (hydrolysis)"], "about": "H₃O⁺ has to stay beside the bond, and one of its own few waters attacks, so its barrier is probably higher than in a bath. "}, {"for": ["HF with H₃O⁺"], "about": "The etchant's parts start together, and the cost of bringing them together from a dilute bath is left out."}], "members": [{"member": "water", "ωB97M-V": 52.9, "PBE0-D3(BJ)": 53.3, "r²SCAN-D4": 45.9, "CCSD(T)": 59.5, "ωB97M-V in C-PCM": 64.5}, {"member": "OH⁻", "ωB97M-V": 36.9, "PBE0-D3(BJ)": 40.1, "r²SCAN-D4": 35.6, "LC-ωPBE-D3(BJ)": 42.1, "CCSD(T)": 39.8, "ωB97M-V in C-PCM": 39.4}, {"member": "H₃O⁺ (hydrolysis)", "PBE0-D3(BJ)": 49.6, "r²SCAN-D4": 48.1, "LC-ωPBE-D3(BJ)": 52.5, "CCSD(T)": 53.5, "ωB97M-V in C-PCM": 51.9}, {"member": "HF", "ωB97M-V": 36.2, "PBE0-D3(BJ)": 38.2, "r²SCAN-D4": 32.6, "LC-ωPBE-D3(BJ)": 38.9, "CCSD(T)": 43.2, "ωB97M-V in C-PCM": 48.7}, {"member": "F⁻", "ωB97M-V": 34.7, "PBE0-D3(BJ)": 40.3, "r²SCAN-D4": 32.9, "LC-ωPBE-D3(BJ)": 40.1, "CCSD(T)": 39.2, "ωB97M-V in C-PCM": 39.4}, {"member": "HF₂⁻", "ωB97M-V": 42.2, "PBE0-D3(BJ)": 45.0, "r²SCAN-D4": 36.4, "LC-ωPBE-D3(BJ)": 49.9, "ωB97M-V in C-PCM": 40.3}, {"member": "HF with H₃O⁺", "ωB97M-V": 36.3, "PBE0-D3(BJ)": 42.0, "r²SCAN-D4": 37.9, "LC-ωPBE-D3(BJ)": 43.2}, {"member": "H₃PO₄", "ωB97M-V": 53.3, "PBE0-D3(BJ)": 51.5, "r²SCAN-D4": 49.5, "LC-ωPBE-D3(BJ)": 51.8, "ωB97M-V in C-PCM": 56.2}, {"member": "water, helped by H₃PO₄", "ωB97M-V": 46.8, "PBE0-D3(BJ)": 44.1, "r²SCAN-D4": 40.7, "LC-ωPBE-D3(BJ)": 43.5, "ωB97M-V in C-PCM": 56.2}]}, {"quantity": "the free energy of the whole reaction with the neutral reagent, between separate molecules with no explicit water at 25 °C, in kJ/mol", "methods_and_checks": ["Each cluster is a free molecule, whose name gives the bond that breaks after a dash, or as atoms 1 and 2 of its SMILES, and one step's rate isn't a film's etch rate. The functionals' values are def2-TZVPD single points by PySCF 2.15.1, in SMD water unless another continuum is named, on B3LYP-D4's structures, which a learned potential proposed, and with B3LYP-D4's vibrations. Any CCSD(T) is Psi4 1.11's DLPNO, with MP2's correction to the basis limit and ωB97M-V's solvation. The separate reactants are the cluster alone, and the etchant with its waters, each at 1 mol/L but for water, which is pure.", "Against eight measured equilibria, ωB97M-V's net reactions are 28 kJ/mol (109%) too favourable for the four in which HF replaces a borate's OH, and 6 (47%) off on average for the rest.", {"for": ["HF"], "about": "Against the NBS tables (Wagman et al., J. Phys. Chem. Ref. Data 11, Suppl. 2, 1982), ωB97M-V in SMD hydrates a lone HF 14 kJ/mol (43%) too weakly, and a water 4 kJ/mol (16%) too strongly, which by itself makes the side with HF too high."}], "members": [{"member": "water", "ωB97M-V": -78.6, "PBE0-D3(BJ)": -77.4, "r²SCAN-D4": -82.1, "LC-ωPBE-D3(BJ)": -77.0, "CCSD(T)": -79.1, "ωB97M-V in C-PCM": -83.6}, {"member": "HF", "ωB97M-V": -118.5, "PBE0-D3(BJ)": -115.9, "r²SCAN-D4": -124.0, "LC-ωPBE-D3(BJ)": -116.0, "CCSD(T)": -119.0, "ωB97M-V in C-PCM": -120.4}, {"member": "H₃PO₄", "ωB97M-V": -86.4, "PBE0-D3(BJ)": -88.7, "r²SCAN-D4": -90.2, "LC-ωPBE-D3(BJ)": -89.0, "CCSD(T)": -88.6, "ωB97M-V in C-PCM": -90.7}], "agreement": {"margin": 4.0, "all methods": {"on_each_member's_sign": {"agree": 3, "disagree": 0}, "on_each_pair's_order": {"agree": 3, "disagree": 0}}, "PBE0-D3(BJ) against ωB97M-V": {"on_each_member's_sign": {"agree": 3, "disagree": 0}, "on_each_pair's_order": {"agree": 3, "disagree": 0}, "mean_difference": 0.5, "mean_absolute_difference_as_percent_of_the_mean_size": 2.2, "mean_absolute_difference_in_changes_between_members_as_percent_of_their_mean_size": 12.3}, "r²SCAN-D4 against ωB97M-V": {"on_each_member's_sign": {"agree": 3, "disagree": 0}, "on_each_pair's_order": {"agree": 3, "disagree": 0}, "mean_difference": -4.27, "mean_absolute_difference_as_percent_of_the_mean_size": 4.5, "mean_absolute_difference_in_changes_between_members_as_percent_of_their_mean_size": 5.0}, "LC-ωPBE-D3(BJ) against ωB97M-V": {"on_each_member's_sign": {"agree": 3, "disagree": 0}, "on_each_pair's_order": {"agree": 3, "disagree": 0}, "mean_difference": 0.5, "mean_absolute_difference_as_percent_of_the_mean_size": 2.4, "mean_absolute_difference_in_changes_between_members_as_percent_of_their_mean_size": 12.8}, "CCSD(T) against ωB97M-V": {"on_each_member's_sign": {"agree": 3, "disagree": 0}, "on_each_pair's_order": {"agree": 3, "disagree": 0}, "mean_difference": -1.07, "mean_absolute_difference_as_percent_of_the_mean_size": 1.1, "mean_absolute_difference_in_changes_between_members_as_percent_of_their_mean_size": 4.3}, "ωB97M-V in C-PCM against ωB97M-V": {"on_each_member's_sign": {"agree": 3, "disagree": 0}, "on_each_pair's_order": {"agree": 3, "disagree": 0}, "mean_difference": -3.73, "mean_absolute_difference_as_percent_of_the_mean_size": 4.0, "mean_absolute_difference_in_changes_between_members_as_percent_of_their_mean_size": 7.8}}}]}